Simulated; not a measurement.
{"formula": "RbBeP", "space_group": "Pnma", "property": "orbital make-up of the electronic states", "method": {"name": "r²SCAN+rVV10, with Löwdin's projections of the states", "program": "our DFT code", "known_error": "In our tests on 61 crystals, our DFT code and VASP agreed within 0.05 eV on a centre and 1 point on a share nine times in ten, but another choice of orbitals often changes a share by 10 to 60% of itself, and typically moves a centre by 0.1 eV, or by 0.3 for an early metal's d and 0.7 for a metal's p."}, "notes": ["Our DFT code projects the states on free atoms' orbitals, made orthogonal by Löwdin's method, and our own script averages over energy, so counts and shares are approximate.", "A shell's centre is the mean energy of the middle 80% of its filled states, over all its element's atoms, and its marks are the means around their 10% and 90% points. Its count includes its share of the bonds, so a formally empty shell has one too.", "Energies are from the valence-band top, and states are counted down to −17 eV. A shell may have gaps between its marks, so its centre is a mean and needn't be a level. Weight in a distant band can pull a mark far out, and the centre too.", "The shares of the highest filled and the lowest empty state are means over any states that are degenerate with them. Those within 0.3 eV can differ, since a flatter band nearby can outweigh that state.", "These states are calculated without spin–orbit coupling, which would split Rb 4p.", "The remaining notes are on the crystal's structure and ground state.", "The gap in r²SCAN+rVV10 is typically 20 to 30% too narrow, by our tests."], "caution": "Some of these results are doubtful; see the notes after them.", "structure": {"cell": {"a": 6.196, "b": 3.727, "c": 12.577}, "sites": [["Rb", "4c", 0.0936, 0.25, 0.1611], ["Be", "4c", 0.0626, 0.25, 0.4654], ["P", "4c", 0.3655, 0.25, 0.8939]], "relaxed_in": "r²SCAN+rVV10", "starting_structure": "a calculated one from the Open Quantum Materials Database"}, "values": {"filled_shells": {"Rb 4p": {"electrons_per_atom": 6.0, "centre_eV": -11.5, "lower_mark_eV": -11.9, "upper_mark_eV": -11.1}, "P 3p": {"electrons_per_atom": 4.1, "centre_eV": -1.74, "lower_mark_eV": -3.9, "upper_mark_eV": -0.4}}, "shares_within_0.3_eV_of_the_valence_band_top_percent": {"P 3p": 81, "the rest": 19}, "shares_within_0.3_eV_of_the_conduction_band_bottom_percent": {"P 3p": 7, "the rest": 93}, "shares_of_the_highest_filled_state_percent": {"P 3p": 82, "the rest": 18}, "shares_of_the_lowest_empty_state_percent": {"P 3p": 7, "the rest": 93}}, "ground_state": {"method": "r²SCAN+rVV10", "program": "our DFT code", "energy_above_hull_meV_per_atom": 0, "magnetic_order": "none"}, "notes_on_the_results": {"notes": ["The highest energy at which Rb 4p holds most of the states is −11.11 eV, and the next band begins 0.30 eV above that.", "The rest of the states lies in shells that aren't named, such as most elements' outer s, or in no orbital, as between the atoms. At the conduction-band bottom it is so large that the named shells are a poor description. Most metals' empty p shells aren't projected on, so their neighbours' counts and shares take in part of that weight."]}, "run_times": {"this_property": ["Our DFT code, r²SCAN+rVV10 single point with density of states (12 atoms, 84 k-points, 675-point k-mesh for the density of states): 16 s on 16 vCPUs (AMD EPYC)."]}}